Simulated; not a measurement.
{"formula": "LaPdAu4", "space_group": "P-6m2", "property": "relaxed structure and formation energy", "method": {"name": "r²SCAN", "program": "our DFT code", "known_error": "On alloys and other crystals with few anions or none in our tests, it missed measured formation enthalpies by 0.05 eV per atom and volumes by 1.5% on average. Its competing phases and elements may have used any of our builds. Put on one zero, their energies agreed within 0.13 meV per atom in nine of ten, but about one magnetic run in fifty ended in another state."}, "notes": ["A learned potential took the relaxation's first steps, and DFT finished it. No distortion of lower symmetry was looked for, except any that an order of spins or orbitals brings, so the crystal may be unstable against one.", "The values with spin–orbit coupling rest on a further run, with no atom moved. All the others leave it out. In our tests on six compounds, our DFT code and VASP differed by 0.01 eV per atom on average in the coupling's effect on the formation energy.", "The hull is built from a list of measured and predicted phases of these elements, in the same method. Most of those were relaxed by a learned potential and then loosely by DFT, which in a few left the potential's cell as it was.", "In our tests the cohesive energies of 22 transition metals missed by 0.4 eV per atom on average, and a compound carries its elements' errors in proportion.", "The states at the Fermi level are averaged over about 0.1 eV.", "A label such as Au1 counts that element's sites, in the structure's order.", "The formation energy is relative to double hcp La, fcc Pd (ferromagnetic in r²SCAN, unlike the real metal; the moments lower that metal by about 10 meV per Pd atom) and fcc Au.", "Our list of phases has no other structure of this formula, so none was compared."], "structure": {"cell": {"a": 5.529, "c": 4.638}, "sites": [["La", "1a", 0, 0, 0], ["Pd", "1c", "1/3", "2/3", 0], ["Au", "1e", "2/3", "1/3", 0], ["Au", "3k", 0.4989, 0.5011, 0.5]], "relaxed_in": "r²SCAN", "before_relaxation": {"source": "a calculated one, made by putting other elements into a structure from the Materials Project or the Crystallography Open Database and relaxing it with the learned potential PET-OMat", "space_group": "P-6m2", "cell": {"a": 5.558, "c": 4.674}, "sites": [["La", "1a", 0, 0, 0], ["Pd", "1c", "1/3", "2/3", 0], ["Au", "1e", "2/3", "1/3", 0], ["Au", "3k", 0.4988, 0.5012, 0.5]]}}, "values": {"formation_energy_eV_per_atom": -0.566, "energy_above_hull_meV_per_atom": 60, "cohesive_energy_eV_per_atom": 4.19, "band_gap_eV": 0.0, "states_at_fermi_level_per_eV_per_atom": 0.44, "unenhanced_sommerfeld_coefficient_mJ_per_K2_per_mol_of_atoms": 1.05, "density_g_per_cm3": 13.97, "volume_Å3_per_atom": 20.47, "magnetic_order": "none", "formation_energy_with_spin_orbit_eV_per_atom": -0.586, "band_gap_with_spin_orbit_eV": 0.0, "states_at_fermi_level_with_spin_orbit_per_eV_per_atom": 0.43, "dimensions_of_bonding": 3, "is_polar": false, "nearest_neighbours_Å": {"Au–Au": 2.75, "Pd–Au": 2.81, "La–Au": 3.19}, "neighbours": {"La": "15 Au (3 at 3.19 and 12 at 3.61 Å) and 3 Pd at 3.19 Å", "Pd": "9 Au (6 at 2.81 and 3 at 3.19 Å) and 3 La at 3.19 Å", "Au1": "6 Au at 2.82 Å, 3 La at 3.19 Å and 3 Pd at 3.19 Å", "Au2": "6 Au (2 at 2.75, 2 at 2.78 and 2 at 2.82 Å), 2 Pd at 2.81 Å and 4 La at 3.61 Å [icosahedron]"}, "lowest_mixture_of_other_formulas": [{"formula": "LaPd2Au3", "space_group": "Imm2", "share_of_atoms": 0.5, "formation_energy_eV_per_atom": -0.694, "structure_is_by_analogy": true}, {"formula": "LaAu6", "space_group": "C2/c", "share_of_atoms": 0.336, "formation_energy_eV_per_atom": -0.484, "structure_is_by_analogy": true}, {"formula": "La14Au51", "space_group": "P-6", "share_of_atoms": 0.164, "formation_energy_eV_per_atom": -0.712, "structure_is_from": "the Materials Project"}], "energy_above_that_mixture_meV_per_atom": 60}, "notes_on_the_results": {"notes": ["No lower state came from starting with parallel or opposed spins."]}, "run_times": {"relaxation_and_ground_state": ["The learned potential PET-MAD, first guess at the structure, which DFT may not use (6 atoms): 18 s on 4 vCPUs (AMD EPYC).", "Our DFT code, r²SCAN single point, 8 runs: from 8 s (6 atoms, 392 k-points, light settings) to 24 s (12 atoms, 196 k-points, spin-polarised, light settings) on 4 vCPUs (AMD EPYC), summing to 1.8 min.", "Our DFT code, r²SCAN single point, 2 runs (12 atoms, 192 k-points, spin-polarised, light settings): 17 to 20 s each on 16 vCPUs (AMD EPYC).", "Our DFT code, r²SCAN relaxation (6 atoms, 392 k-points, 5 steps): 17 s on 4 vCPUs (AMD EPYC).", "Our DFT code, r²SCAN relaxation (6 atoms, 891 k-points, 4 steps): 10 s on 16 vCPUs (AMD EPYC).", "Our DFT code, r²SCAN single point with band energies (6 atoms, 441 k-points, bands at 152 k-points): 22 s on 4 vCPUs (AMD EPYC).", "Our DFT code, r²SCAN single point with density of states (6 atoms, 189 k-points, 1,512-point k-mesh for the density of states): 15 s on 4 vCPUs (AMD EPYC).", "Our DFT code, r²SCAN+SOC single point with density of states (6 atoms, 189 k-points, 1,512-point k-mesh for the density of states): 22 s on 16 vCPUs (AMD EPYC).", "Together these used 30 vCPU-minutes."]}}